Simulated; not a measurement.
{"material": "amorphous Ta₀.₉Si₀.₁O₂.₄₅ on Si", "family": "amorphous insulators on silicon, germanium and other cubic channels", "design": {"channel": "Si", "host": "Ta", "guest": "Si", "share": 0.1, "nitrogen": 0}, "what": "one periodic stack of amorphous Ta₀.₉Si₀.₁O₂.₄₅ and Si(001), with two interfaces", "formula": "Ta28O92Si91", "method": "A stack is periodic, with two abrupt interfaces on Si(001), and has no native oxide, interlayer, hydrogen or fixed charge. The insulator has just enough extra anions to take the electrons of the faces' cut bonds. The insulator was melted and quenched between the faces by the learned potential PET-MAD, with every mass set to 25 u, under restraints that keep the channel whole, its back bonds free of anions, the anions apart and the film unpolarised. Then r²SCAN relaxed it for up to about eight steps at one k-point, with the channel's inner planes held, and lined up the two sides by the potentials at their atoms. The insulator's edges are medians over 6 cells of the glass alone, which PET-MAD quenched and r²SCAN relaxed. They are from PBE0 with 1/ε∞ of exact exchange, in one snapshot of PET-MAD's zero-point and 300 K vibrations. The channel's edges are HSE06's at r²SCAN's lattice, with the valence edge raised as spin–orbit coupling raises r²SCAN's. The code is our DFT code, but for the channel's lattice and spin–orbit shift and the glass's ε∞, which are VASP's.", "check_against_measurements": {"summary": "This method failed its check, against internal photoemission from one group on 12 channels and photoemission from seven groups on silicon. Between channels, a change in the insulator's conduction edge over the channel's valence edge was 0.68 eV off (root mean square), where 0.5 was allowed and predicting no change gives 0.70. A change of insulator was 0.69 eV off for electrons, against 0.64, and 0.87 for holes, against 0.92. Without silica, both were about twice as far off as predicting no change. Against internal photoemission, the conduction edges of insulators other than silica lay 0.5 eV too low on silicon, on average, and 0.5 eV too high on germanium. Barriers for holes were 0.7 eV too high on average, and Al₂O₃'s and HfO₂'s on silicon 0.9 to 2.3 eV too high. Nine of the alloy channels weren't compared, SiGe among them. The channel's gap, which the barrier for electrons subtracts, is unchecked, as are the density, the permittivity and the bonds.", "properties": {}}, "caveats": ["The potential feels no long-range field, and it sets where the ions near the interface end up, and so the interface's dipole. Melting eight pairs again in r²SCAN moved their mean barriers by up to 0.7 eV, and the standard errors leave that out.", "A stack has a gap if r²SCAN gives it over 0.3 eV at its one k-point. The others are averaged in, and the mean is unsound if they are the majority.", "By our own rule, a cell is partly crystallised if its cations' strongest Bragg peak is over half a perfect crystal's. Glassy ones have 0.15 to 0.4 of it, and some lie between.", "The hybrid's gaps of these glasses can miss those of real films by about 2 eV either way. Silica's is 9.9 eV against a measured 8.9 (Afanas'ev and Stesmans, 2000)."], "against_photoemission": "This very pair wasn't compared. In the check's Ta₂O₅ on Si, the barrier for holes is 0.53 eV above one group's measured value. This design may miss by another amount.", "this_stack": {"electron_barrier_ev": 0.492, "hole_barrier_ev": 4.179, "r2scan_gap_at_one_k_point_ev": 0.6}, "mean_of_all_stacks": {"electron_barrier_ev": 0.642, "hole_barrier_ev": 4.029, "percent_with_a_gap": 90.0}, "partly_crystallised": false, "strongest_bragg_peak_of_the_cations": 0.213, "mean_atom_of_the_channel_faces": {"bonds_to_insulator_anions": 2.062, "bonds_to_insulator_cations": 0.062, "bonds_along_the_face": 0.0, "share_with_under_four_bonds": 0.0}, "largest_force_left_ev_angstrom": 0.142, "quench_ps": 13.8, "structure_from_learned_potential": {"lattice_angstrom": [[10.88, 0.0, 0.0], [0.0, 10.88, 0.0], [0.0, 0.0, 32.285]], "sites_fractional": [["Si", 0.9538, 0.9589, 0.4249], ["Si", 0.2663, 0.2758, 0.419], ["Si", 0.9774, 0.4884, 0.419], ["Si", 0.2644, 0.7696, 0.431], ["Si", 0.4745, 0.9744, 0.4238], ["Si", 0.7867, 0.2772, 0.415], ["Si", 0.5472, 0.5573, 0.4258], ["Si", 0.7497, 0.7556, 0.4114], ["Si", 0.12, 0.3777, 0.3785], ["Si", 0.3732, 0.1233, 0.3817], ["Si", 0.1206, 0.8708, 0.3856], ["Si", 0.3793, 0.6334, 0.3846], ["Si", 0.6277, 0.3887, 0.3828], ["Si", 0.8821, 0.1202, 0.378], ["Si", 0.6155, 0.8819, 0.3765], ["Si", 0.8761, 0.6248, 0.3745], ["Si", 0.0033, 0.2481, 0.3361], ["Si", 0.245, 0.9987, 0.3399], ["Si", 0.006, 0.7525, 0.3372], ["Si", 0.254, 0.505, 0.3394], ["Si", 0.5023, 0.2529, 0.3401], ["Si", 0.7486, 0.0033, 0.3364], ["Si", 0.4955, 0.7502, 0.3366], ["Si", 0.7483, 0.499, 0.3355], ["Si", 0.125, 0.125, 0.2949], ["Si", 0.375, 0.375, 0.2949], ["Si", 0.125, 0.625, 0.2949], ["Si", 0.375, 0.875, 0.2949], ["Si", 0.625, 0.125, 0.2949], ["Si", 0.875, 0.375, 0.2949], ["Si", 0.625, 0.625, 0.2949], ["Si", 0.875, 0.875, 0.2949], ["Si", 0.0, 0.0, 0.2527], ["Si", 0.25, 0.25, 0.2527], ["Si", 0.0, 0.5, 0.2527], ["Si", 0.25, 0.75, 0.2527], ["Si", 0.5, 0.0, 0.2527], ["Si", 0.75, 0.25, 0.2527], ["Si", 0.5, 0.5, 0.2527], ["Si", 0.75, 0.75, 0.2527], ["Si", 0.125, 0.375, 0.2106], ["Si", 0.375, 0.125, 0.2106], ["Si", 0.125, 0.875, 0.2106], ["Si", 0.375, 0.625, 0.2106], ["Si", 0.625, 0.375, 0.2106], ["Si", 0.875, 0.125, 0.2106], ["Si", 0.625, 0.875, 0.2106], ["Si", 0.875, 0.625, 0.2106], ["Si", 0.0, 0.25, 0.1685], ["Si", 0.25, 0.0, 0.1685], ["Si", 0.0, 0.75, 0.1685], ["Si", 0.25, 0.5, 0.1685], ["Si", 0.5, 0.25, 0.1685], ["Si", 0.75, 0.0, 0.1685], ["Si", 0.5, 0.75, 0.1685], ["Si", 0.75, 0.5, 0.1685], ["Si", 0.125, 0.125, 0.1264], ["Si", 0.375, 0.375, 0.1264], ["Si", 0.125, 0.625, 0.1264], ["Si", 0.375, 0.875, 0.1264], ["Si", 0.625, 0.125, 0.1264], ["Si", 0.875, 0.375, 0.1264], ["Si", 0.625, 0.625, 0.1264], ["Si", 0.875, 0.875, 0.1264], ["Si", 0.0013, 0.9979, 0.0828], ["Si", 0.2494, 0.2506, 0.083], ["Si", 0.9977, 0.4977, 0.0828], ["Si", 0.2461, 0.7575, 0.0838], ["Si", 0.496, 0.9999, 0.084], ["Si", 0.7531, 0.2499, 0.0856], ["Si", 0.4966, 0.5014, 0.0857], ["Si", 0.751, 0.7512, 0.0835], ["Si", 0.1187, 0.3681, 0.0395], ["Si", 0.3713, 0.1217, 0.0406], ["Si", 0.1352, 0.8886, 0.0385], ["Si", 0.3721, 0.6274, 0.0442], ["Si", 0.6292, 0.3799, 0.0468], ["Si", 0.8749, 0.1267, 0.042], ["Si", 0.6204, 0.8742, 0.0419], ["Si", 0.8751, 0.6272, 0.0403], ["Si", 0.0009, 0.2329, 0.9942], ["Si", 0.229, 0.0596, 0.9848], ["Si", 0.0302, 0.7326, 0.0021], ["Si", 0.2307, 0.5191, 0.0038], ["Si", 0.529, 0.2345, 0.0068], ["Si", 0.7286, 0.0197, 0.003], ["Si", 0.512, 0.7301, 0.0008], ["Si", 0.7188, 0.5241, 0.0017], ["Ta", 0.1611, 0.8819, 0.8386], ["Ta", 0.6607, 0.0751, 0.9169], ["O", 0.956, 0.2107, 0.5381], ["O", 0.5158, 0.2705, 0.4772], ["O", 0.5293, 0.7712, 0.7901], ["O", 0.7425, 0.0064, 0.733], ["O", 0.2877, 0.1832, 0.9609], ["O", 0.1659, 0.6748, 0.5642], ["O", 0.4359, 0.3176, 0.884], ["O", 0.408, 0.3622, 0.5447], ["Ta", 0.0556, 0.1588, 0.7995], ["Ta", 0.6016, 0.9016, 0.8227], ["O", 0.1735, 0.1034, 0.7639], ["O", 0.7187, 0.4177, 0.8617], ["O", 0.0518, 0.3249, 0.6529], ["O", 0.4782, 0.6451, 0.7204], ["O", 0.0542, 0.5673, 0.8255], ["O", 0.2958, 0.4676, 0.9614], ["O", 0.0336, 0.7912, 0.6252], ["Ta", 0.9234, 0.0467, 0.5252], ["O", 0.8492, 0.2907, 0.6049], ["Si", 0.586, 0.6834, 0.7548], ["O", 0.1299, 0.6237, 0.991], ["O", 0.0876, 0.3224, 0.8106], ["O", 0.4068, 0.2017, 0.7382], ["O", 0.284, 0.4484, 0.8374], ["Ta", 0.9747, 0.543, 0.7764], ["O", 0.8628, 0.5401, 0.6539], ["O", 0.2614, 0.8885, 0.6146], ["O", 0.2457, 0.4863, 0.5056], ["Ta", 0.9991, 0.6772, 0.9045], ["O", 0.846, 0.8538, 0.4349], ["O", 0.164, 0.8122, 0.7867], ["O", 0.1489, 0.0106, 0.6841], ["O", 0.7572, 0.8655, 0.7988], ["O", 0.2606, 0.8151, 0.8836], ["Ta", 0.8313, 0.8487, 0.7427], ["O", 0.8818, 0.3802, 0.4346], ["O", 0.993, 0.9145, 0.7437], ["Ta", 0.3419, 0.321, 0.9339], ["O", 0.904, 0.1585, 0.7745], ["O", 0.4567, 0.7793, 0.956], ["O", 0.4941, 0.3074, 0.9647], ["O", 0.8576, 0.8409, 0.6808], ["O", 0.0318, 0.5609, 0.4588], ["O", 0.5088, 0.2793, 0.6254], ["O", 0.759, 0.0403, 0.5188], ["Ta", 0.4649, 0.2402, 0.6857], ["O", 0.2586, 0.2575, 0.4698], ["O", 0.8479, 0.4381, 0.7852], ["O", 0.0154, 0.7965, 0.8635], ["Ta", 0.0189, 0.4795, 0.6699], ["O", 0.7467, 0.1867, 0.4524], ["O", 0.7319, 0.311, 0.5214], ["O", 0.689, 0.0082, 0.8658], ["O", 0.6416, 0.5621, 0.7764], ["O", 0.4913, 0.0357, 0.9206], ["Ta", 0.8271, 0.3827, 0.9121], ["Si", 0.7584, 0.5853, 0.6196], ["O", 0.3609, 0.6498, 0.6353], ["O", 0.6286, 0.1296, 0.9883], ["Si", 0.3877, 0.3424, 0.8367], ["O", 0.8687, 0.5731, 0.9021], ["O", 0.337, 0.2164, 0.8175], ["O", 0.7742, 0.7313, 0.6088], ["Ta", 0.1232, 0.4265, 0.8618], ["O", 0.6232, 0.5671, 0.6423], ["O", 0.2944, 0.1406, 0.5849], ["O", 0.0718, 0.11, 0.6161], ["O", 0.5512, 0.1291, 0.5489], ["O", 0.617, 0.6289, 0.9896], ["O", 0.6284, 0.2139, 0.6976], ["O", 0.0562, 0.4861, 0.7268], ["O", 0.7282, 0.2306, 0.9117], ["O", 0.3027, 0.9803, 0.8272], ["Ta", 0.7639, 0.1714, 0.7362], ["Ta", 0.2284, 0.0467, 0.6337], ["O", 0.1253, 0.5638, 0.9021], ["O", 0.3297, 0.9451, 0.7414], ["Ta", 0.1935, 0.7235, 0.6199], ["Ta", 0.8609, 0.369, 0.5505], ["O", 0.6839, 0.2606, 0.779], ["O", 0.3615, 0.3955, 0.4224], ["Ta", 0.4398, 0.2266, 0.5766], ["O", 0.9833, 0.7658, 0.9547], ["O", 0.9911, 0.4831, 0.5339], ["Ta", 0.3853, 0.3852, 0.4834], ["O", 0.4168, 0.4148, 0.684], ["O", 0.0853, 0.1103, 0.9827], ["O", 0.1943, 0.3173, 0.8998], ["O", 0.3692, 0.1122, 0.6618], ["O", 0.935, 0.301, 0.9556], ["O", 0.9392, 0.9302, 0.5666], ["O", 0.9619, 0.3613, 0.8767], ["Ta", 0.3947, 0.8826, 0.9148], ["O", 0.4918, 0.5221, 0.4717], ["O", 0.6878, 0.7489, 0.7269], ["Ta", 0.6741, 0.415, 0.8067], ["Ta", 0.9294, 0.183, 0.6394], ["O", 0.529, 0.0318, 0.7946], ["Ta", 0.1219, 0.5921, 0.5094], ["Ta", 0.4703, 0.5706, 0.669], ["O", 0.7489, 0.4564, 0.9588], ["Ta", 0.6305, 0.1522, 0.4941], ["O", 0.0642, 0.0338, 0.84], ["O", 0.8367, 0.0373, 0.6321], ["O", 0.9904, 0.0068, 0.4723], ["O", 0.9086, 0.688, 0.7598], ["O", 0.7575, 0.9787, 0.9539], ["O", 0.1335, 0.5634, 0.6414], ["Ta", 0.3603, 0.0774, 0.7804], ["O", 0.6575, 0.6592, 0.4367], ["O", 0.1871, 0.7649, 0.6898], ["O", 0.5101, 0.8457, 0.8703], ["O", 0.5035, 0.3933, 0.8112], ["Ta", 0.8797, 0.8636, 0.6249], ["O", 0.5474, 0.0263, 0.4646], ["O", 0.8773, 0.2208, 0.6944], ["O", 0.2716, 0.9562, 0.9511], ["Ta", 0.1674, 0.8876, 0.7277], ["O", 0.7744, 0.5042, 0.5788], ["O", 0.3711, 0.8748, 0.4402], ["O", 0.2041, 0.7209, 0.475]]}, "structure_after_r2scan": {"lattice_angstrom": [[10.88, 0.0, 0.0], [0.0, 10.88, 0.0], [0.0, 0.0, 32.285]], "sites_fractional": [["Si", 0.9532, 0.9553, 0.4237], ["Si", 0.268, 0.2732, 0.417], ["Si", 0.976, 0.4849, 0.4178], ["Si", 0.2642, 0.7692, 0.4291], ["Si", 0.4739, 0.9719, 0.4234], ["Si", 0.7847, 0.2763, 0.4138], ["Si", 0.5472, 0.5551, 0.4245], ["Si", 0.7485, 0.7527, 0.4109], ["Si", 0.1203, 0.3759, 0.3781], ["Si", 0.3743, 0.1206, 0.3811], ["Si", 0.1194, 0.8693, 0.3849], ["Si", 0.3792, 0.632, 0.3844], ["Si", 0.6261, 0.3874, 0.3824], ["Si", 0.8804, 0.118, 0.378], ["Si", 0.615, 0.8804, 0.3766], ["Si", 0.8753, 0.6228, 0.3742], ["Si", 0.002, 0.2465, 0.336], ["Si", 0.2447, 0.9972, 0.3392], ["Si", 0.0046, 0.7508, 0.3367], ["Si", 0.254, 0.5043, 0.339], ["Si", 0.5023, 0.252, 0.3395], ["Si", 0.7475, 0.0019, 0.3362], ["Si", 0.4947, 0.7495, 0.3364], ["Si", 0.7475, 0.4976, 0.3351], ["Si", 0.125, 0.125, 0.2949], ["Si", 0.375, 0.375, 0.2949], ["Si", 0.125, 0.625, 0.2949], ["Si", 0.375, 0.875, 0.2949], ["Si", 0.625, 0.125, 0.2949], ["Si", 0.875, 0.375, 0.2949], ["Si", 0.625, 0.625, 0.2949], ["Si", 0.875, 0.875, 0.2949], ["Si", 0.0, 0.0, 0.2527], ["Si", 0.25, 0.25, 0.2527], ["Si", 0.0, 0.5, 0.2527], ["Si", 0.25, 0.75, 0.2527], ["Si", 0.5, 0.0, 0.2527], ["Si", 0.75, 0.25, 0.2527], ["Si", 0.5, 0.5, 0.2527], ["Si", 0.75, 0.75, 0.2527], ["Si", 0.125, 0.375, 0.2106], ["Si", 0.375, 0.125, 0.2106], ["Si", 0.125, 0.875, 0.2106], ["Si", 0.375, 0.625, 0.2106], ["Si", 0.625, 0.375, 0.2106], ["Si", 0.875, 0.125, 0.2106], ["Si", 0.625, 0.875, 0.2106], ["Si", 0.875, 0.625, 0.2106], ["Si", 0.0, 0.25, 0.1685], ["Si", 0.25, 0.0, 0.1685], ["Si", 0.0, 0.75, 0.1685], ["Si", 0.25, 0.5, 0.1685], ["Si", 0.5, 0.25, 0.1685], ["Si", 0.75, 0.0, 0.1685], ["Si", 0.5, 0.75, 0.1685], ["Si", 0.75, 0.5, 0.1685], ["Si", 0.125, 0.125, 0.1264], ["Si", 0.375, 0.375, 0.1264], ["Si", 0.125, 0.625, 0.1264], ["Si", 0.375, 0.875, 0.1264], ["Si", 0.625, 0.125, 0.1264], ["Si", 0.875, 0.375, 0.1264], ["Si", 0.625, 0.625, 0.1264], ["Si", 0.875, 0.875, 0.1264], ["Si", 0.0039, 0.9961, 0.0828], ["Si", 0.2512, 0.2494, 0.0832], ["Si", 0.9988, 0.4965, 0.083], ["Si", 0.2475, 0.7569, 0.0833], ["Si", 0.4966, 0.9994, 0.084], ["Si", 0.7544, 0.2487, 0.0858], ["Si", 0.4983, 0.5001, 0.0858], ["Si", 0.7524, 0.7489, 0.0837], ["Si", 0.1205, 0.3669, 0.0397], ["Si", 0.3751, 0.1237, 0.0404], ["Si", 0.1374, 0.8887, 0.0369], ["Si", 0.3739, 0.6256, 0.0441], ["Si", 0.6318, 0.3789, 0.0467], ["Si", 0.878, 0.1265, 0.0424], ["Si", 0.6214, 0.8719, 0.0424], ["Si", 0.8772, 0.6254, 0.04], ["Si", 0.0056, 0.2305, 0.9948], ["Si", 0.2328, 0.0539, 0.9878], ["Si", 0.0327, 0.7298, 0.0027], ["Si", 0.2325, 0.517, 0.0041], ["Si", 0.5335, 0.234, 0.0066], ["Si", 0.7317, 0.0176, 0.0047], ["Si", 0.5165, 0.7258, 0.0016], ["Si", 0.7222, 0.5218, 0.0021], ["Ta", 0.1662, 0.8746, 0.8394], ["Ta", 0.6695, 0.0703, 0.9185], ["O", 0.9602, 0.202, 0.5374], ["O", 0.5158, 0.2651, 0.4785], ["O", 0.5405, 0.7722, 0.7899], ["O", 0.7503, 0.0028, 0.7313], ["O", 0.2911, 0.1815, 0.9613], ["O", 0.1749, 0.6695, 0.564], ["O", 0.4386, 0.3141, 0.8839], ["O", 0.4032, 0.3605, 0.544], ["Ta", 0.063, 0.1496, 0.7995], ["Ta", 0.6123, 0.8987, 0.8246], ["O", 0.1822, 0.0953, 0.7638], ["O", 0.7255, 0.4132, 0.8603], ["O", 0.0699, 0.3123, 0.6524], ["O", 0.488, 0.6476, 0.7196], ["O", 0.0626, 0.5594, 0.8232], ["O", 0.2976, 0.4633, 0.9619], ["O", 0.0456, 0.7863, 0.6254], ["Ta", 0.9272, 0.0383, 0.5241], ["O", 0.8636, 0.2822, 0.6047], ["Si", 0.5943, 0.6827, 0.7547], ["O", 0.1329, 0.6216, 0.9899], ["O", 0.0934, 0.3113, 0.8116], ["O", 0.4161, 0.1909, 0.7373], ["O", 0.2873, 0.4443, 0.8361], ["Ta", 0.9826, 0.5378, 0.7745], ["O", 0.8746, 0.5283, 0.6537], ["O", 0.276, 0.8784, 0.6145], ["O", 0.2447, 0.4851, 0.5025], ["Ta", 0.0027, 0.6741, 0.9053], ["O", 0.8459, 0.8501, 0.4345], ["O", 0.1735, 0.8066, 0.7871], ["O", 0.1657, 0.0062, 0.6841], ["O", 0.769, 0.8646, 0.7983], ["O", 0.2657, 0.8112, 0.884], ["Ta", 0.8405, 0.8452, 0.7428], ["O", 0.8802, 0.3776, 0.4342], ["O", 0.0029, 0.9118, 0.7431], ["Ta", 0.3472, 0.3171, 0.9349], ["O", 0.9122, 0.1506, 0.7734], ["O", 0.4617, 0.7759, 0.9563], ["O", 0.5017, 0.3058, 0.9638], ["O", 0.8674, 0.8361, 0.6804], ["O", 0.0295, 0.557, 0.4582], ["O", 0.5036, 0.2908, 0.6257], ["O", 0.7628, 0.0355, 0.5178], ["Ta", 0.475, 0.2365, 0.6857], ["O", 0.2596, 0.2549, 0.4678], ["O", 0.8531, 0.4356, 0.7829], ["O", 0.0204, 0.7896, 0.8627], ["Ta", 0.031, 0.4665, 0.6689], ["O", 0.7411, 0.1864, 0.4512], ["O", 0.7384, 0.3059, 0.521], ["O", 0.7025, 0.9986, 0.8679], ["O", 0.646, 0.5591, 0.7761], ["O", 0.4999, 0.0313, 0.9202], ["Ta", 0.8319, 0.3779, 0.913], ["Si", 0.7683, 0.5746, 0.6204], ["O", 0.3696, 0.6406, 0.6351], ["O", 0.6327, 0.127, 0.9883], ["Si", 0.3925, 0.3398, 0.8368], ["O", 0.8735, 0.5695, 0.9024], ["O", 0.3432, 0.2135, 0.8165], ["O", 0.7867, 0.72, 0.6091], ["Ta", 0.1277, 0.4217, 0.8622], ["O", 0.6346, 0.5603, 0.6444], ["O", 0.3021, 0.1346, 0.5847], ["O", 0.0841, 0.0969, 0.6158], ["O", 0.5592, 0.1351, 0.5506], ["O", 0.6205, 0.6256, 0.9886], ["O", 0.6389, 0.2107, 0.6955], ["O", 0.0654, 0.4781, 0.7255], ["O", 0.7345, 0.2267, 0.9112], ["O", 0.3084, 0.9763, 0.8275], ["Ta", 0.7747, 0.1673, 0.735], ["Ta", 0.2436, 0.0378, 0.6329], ["O", 0.1286, 0.56, 0.9015], ["O", 0.3419, 0.9377, 0.7428], ["Ta", 0.2043, 0.7143, 0.6188], ["Ta", 0.8683, 0.3618, 0.5497], ["O", 0.6918, 0.2573, 0.7769], ["O", 0.3662, 0.3898, 0.4209], ["Ta", 0.4424, 0.2293, 0.5767], ["O", 0.9858, 0.7643, 0.9549], ["O", 0.9945, 0.4795, 0.5339], ["Ta", 0.3854, 0.3817, 0.4822], ["O", 0.4292, 0.4118, 0.6888], ["O", 0.0901, 0.11, 0.9824], ["O", 0.1994, 0.3136, 0.8992], ["O", 0.3858, 0.1043, 0.6603], ["O", 0.941, 0.3, 0.9554], ["O", 0.9415, 0.9204, 0.5657], ["O", 0.9651, 0.3594, 0.8762], ["Ta", 0.3992, 0.881, 0.9161], ["O", 0.4925, 0.5168, 0.4704], ["O", 0.699, 0.7451, 0.7269], ["Ta", 0.6796, 0.4108, 0.8059], ["Ta", 0.9431, 0.1741, 0.6388], ["O", 0.5381, 0.0298, 0.7974], ["Ta", 0.1222, 0.5912, 0.5072], ["Ta", 0.4799, 0.5648, 0.6698], ["O", 0.7517, 0.4531, 0.9586], ["Ta", 0.6317, 0.1466, 0.4938], ["O", 0.0715, 0.0276, 0.8407], ["O", 0.8489, 0.03, 0.6319], ["O", 0.9935, 0.9997, 0.4713], ["O", 0.9188, 0.6856, 0.7591], ["O", 0.7646, 0.9748, 0.9558], ["O", 0.1436, 0.5567, 0.6411], ["Ta", 0.3697, 0.0713, 0.7817], ["O", 0.6564, 0.6572, 0.4366], ["O", 0.1972, 0.7606, 0.691], ["O", 0.5156, 0.8434, 0.87], ["O", 0.5095, 0.3873, 0.8109], ["Ta", 0.8899, 0.8548, 0.6242], ["O", 0.5461, 0.0211, 0.4652], ["O", 0.8879, 0.2192, 0.6934], ["O", 0.2798, 0.9563, 0.9512], ["Ta", 0.1786, 0.884, 0.7283], ["O", 0.7781, 0.492, 0.5798], ["O", 0.3695, 0.8742, 0.4402], ["O", 0.2029, 0.7195, 0.4733]]}, "definitions": "The barrier for holes is the channel's valence edge less the insulator's, and that for electrons is the insulator's conduction edge less the channel's. By our own rule, the glass's valence edge passes over one filled level for every 20 anions, which in oxides usually puts it 0.2 to 0.7 eV under the highest, and with nitrogen can put it further. Its conduction edge passes over up to as many empty levels that are spread over fewer than ten atoms.", "run_times": ["r²SCAN and HSE06 on the channel's crystal in our DFT code (8 atoms): 26 s on 16 vCPUs (Intel Xeon).", "melt, quench and vibrations of the glass with PET-MAD, 6 runs (100 atoms): 1,555 to 1,980 s each on 4 vCPUs (AMD EPYC).", "r²SCAN relaxation of the glass in our DFT code, 6 runs (100 atoms): 198 to 371 s each on 16 vCPUs (AMD EPYC, Intel Xeon).", "levels of the glass in our DFT code, once with HSE06 and twice with dielectric-dependent PBE0, 6 runs (100 atoms): 230 to 503 s each on 16 vCPUs (AMD EPYC, Intel Xeon).", "melt and quench of the insulator on the channel with PET-MAD, 10 runs (211 atoms): 516 to 1,146 s each on 16 vCPUs (AMD EPYC, Intel Xeon).", "r²SCAN relaxation of the stack in our DFT code, 10 runs (211 atoms): 129 to 373 s each on 16 vCPUs (AMD EPYC, Intel Xeon)."]}